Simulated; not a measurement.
{"formula": "ZnO", "space_group": "Pbca", "property": "effective masses", "method": {"name": "r²SCAN without spin–orbit coupling or phonons, as the bare bands' conductivity masses, averaged over each edge's carriers at 300 K", "program": "The DFT code and BoltzTraP2 26.3.1"}, "notes": ["A carrier's mass is the harmonic mean over directions.", "The distance to the next band is the least at one k-point, among the states within 0.1 eV of the edge.", "The remaining notes are on the crystal's structure and ground state.", "The gap of an oxide of Zn, Cd, In or tetravalent Sn in r²SCAN is often half the real one."], "caution": "Some of these results are doubtful; see the notes after them.", "structure": {"cell": {"a": 5.454, "b": 6.428, "c": 5.64}, "sites": [["Zn", "8c", 0.1834, 0.1341, 0.0898], ["O", "8c", 0.1868, 0.6322, 0.4096]], "relaxed_in": "r²SCAN", "starting_structure": "a calculated one from the Alexandria database"}, "values": {"electron_mass_mₑ": 0.22, "electron_masses_by_direction_mₑ": {"along c": 0.21, "along b": 0.22, "along a": 0.24}, "electron_density_of_states_mass_mₑ": 0.21, "effective_density_of_conduction_states_at_300_K_per_cm3": 2.5e+18, "conduction_bottom_at": "Γ", "distance_to_the_next_conduction_band_eV": 4.34, "hole_mass_mₑ": 1.3, "hole_masses_by_direction_mₑ": {"along c": 0.68, "along b": 1.9, "along a": 2.9}, "hole_density_of_states_mass_mₑ": 1.6, "effective_density_of_valence_states_at_300_K_per_cm3": 5.1e+19, "valence_top_at": "Γ", "distance_to_the_next_valence_band_eV": 0.0}, "measured": ["Measured on ZnO (phase not stated): electron mass 0.27 m_e (4 K).", "Measured on ZnO (wurtzite, P63mc): electron mass 0.28 m_e (along c, 300 K).", "Measured on ZnO (P63mc): electron mass 0.28 m_e (single crystal, in the basal plane, bare mass, magnetic field parallel to c, cyclotron resonance).", "Measured on ZnO (P63mc): electron mass 0.27 m_e (mean value).", "Measured on ZnO (P63mc): electron mass 0.3 m_e.", "Measured on ZnO (wurtzite, P63mc): electron mass 0.247 m_e (in the basal plane, bare band mass at conduction band minimum, method of four coefficients).", "Measured on ZnO (wurtzite, P63mc): hole mass 0.59 m_e (single value).", "Measured on ZnO (wurtzite, P63mc): hole mass 0.59 m_e (along c, A valence band).", "Measured on ZnO (P63mc): hole mass 0.59 m_e (in the basal plane, polaron mass).", "Measured on ZnO (wurtzite, P63mc): hole mass 0.58 m_e.", "Measured on ZnO (wurtzite, P63mc): hole mass 0.59 m_e (along c, B valence band).", "Measured on ZnO (wurtzite, P63mc): hole mass 0.59 m_e (in the basal plane, A valence band).", "Measured on ZnO (wurtzite, P63mc): hole mass 0.59 m_e."], "ground_state": {"method": "r²SCAN", "program": "dft", "energy_above_hull_meV_per_atom": 37, "magnetic_order": "none"}, "notes_on_the_results": {"notes": ["The gap of these bands, 1.24 eV, is well under HSE06's with spin–orbit coupling, 2.55, so a light band's mass is probably too light.", "The remaining notes are on the crystal's structure and ground state.", "The crystal lies 37 meV per atom above another structure of this formula, a measured one (COD 2300450) in space group P6_3mc."], "on_the_method": {"known_error": "These bands' gap is far from HSE06's, which our tests don't cover, and a light band's mass can then be off by a factor of two or more."}}, "run_times": {"this_property": ["r²SCAN single point with band energies (16 atoms, 48 k-points, bands at 63 k-points): 17 s on 4 vCPUs (AMD EPYC).", "r²SCAN single point with band energies, 5 runs (16 atoms, 48 k-points): from 10 s (bands at 125 k-points) to 14 s (bands at 320 k-points) on 16 vCPUs (AMD EPYC), summing to 60 s.", "BoltzTraP2, band interpolation and Boltzmann transport (16 atoms, 5 bands, 407 irreducible k-points): 13 s on 4 vCPUs (Intel Xeon).", "Together these used 18 vCPU-minutes."]}}